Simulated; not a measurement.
{"film": "amorphous In–Ga–Zn oxide (In:Ga:Zn = 2:1:2)", "defect": "an oxygen vacancy", "method": "Plane-wave PAW DFT in VASP 6.6.1, with the potentials In_d, Ga_d_GW, Zn, O and H, at 450 eV, in a periodic amorphous cell of about 72 metal atoms, made self-consistent at the one k-point (¼, ¼, ¼). Each run begins with a rough one in PBEsol, which in a charged cell gives a BRMIX warning, as it starts from neutral atoms. Every run is a single point at a structure that r²SCAN relaxed in our DFT code, in a cell that a learned potential had quenched. A defect's structure is a minimum from a search about one site. It needn't be the lowest there, nor its charge the stable one. The cell has one defect for about 100 O, and a uniform background cancels any charge. Its O are matched to the perfect film's by the least movement, which also names any vacant site, and a distance from the defect is from the nearest of that site and its H. The O K edge is the absorption of X-rays by one O's 1s electron, in the dipole approximation, as the mean of three polarisations. The cell is made self-consistent, without spin, with a whole 1s electron or half of one taken from that O and from the cell, in the meta-GGA r²SCAN or LAK. With that density held, the empty levels are found at four special k-points. A line's energy is its level, plus the cost in total energy of the whole hole in the same functional, plus one constant for each method, which puts crystalline ZnO's highest peak at 537.6 eV, the median of seven published spectra, which span 1.1 eV. Lines are Gaussians, 1 eV wide at half height, and there are no vibrations or excitations of a second electron. Everything is for 528 to 548 eV. The edge is where the cross-section first reaches 0.25 Mb, the mean energy is weighted by it, and a peak is a maximum that stands out by 3% of the highest. An initial-state shift is the depth of r²SCAN's 1s level with no hole, less the mean in the perfect cell. For that, the levels of the half of the atoms that lie furthest from the defect are aligned with the perfect cell's. The O is the hydroxyl's, or at a vacancy the one within 4 Å whose level the vacancy changes most, up or down. It's compared with the O at the same site of the perfect film. A film's spectrum would be the mean over all its O. The initial-state shifts aren't corrected for the charged defect's periodic images or background. In, Ga and Zn count as bonded to O within 2.65, 2.35 and 2.5 Å, and to H within 2.45, 2.2 and 2.25, and H to O within 1.3.", "film's_making": "The film is modelled by 7 cubic, periodic and stoichiometric cells of 161 atoms, with no surface and no hydrogen of their own. A learned potential cooled each from a melt, at 10 K/ps from 1,900 to 700 K, at no pressure. 1 more of this film's cells was dropped for beginning to crystallise. r²SCAN relaxed the cells to zero pressure, though a cube keeps a shear stress of about 1 GPa, and aged them: it put a vacancy (neutral, and +2) or a proton at each O, or a hydride beside each metal atom, relaxed, undid that and relaxed again, and kept any form that was over 0.04 eV lower with no O–O or metal–metal bond. A wider search can still find lower ones. A sputtered or ALD film isn't made so, and its structure may differ.", "known_errors": "At three sites in r²SCAN with a whole hole, a 3×3×3 mesh in place of the four k-points changed the cross-section by 1% on average, and moved the edge and peaks by at most 0.1 eV, though a faint peak can come or go. No larger cell was tried, and no second code has repeated a spectrum.", "lab_check": "Six measured peaks of crystalline β-Ga₂O₃, In₂O₃ and Mg(OH)₂ were compared with our nearest ones. On the scale that we had fixed beforehand, from the highest peaks of ZnO and MgO, r²SCAN's with a whole hole were 1.0 eV off on average, or 30% of the peaks' spacing, which misses our bar of 15%. That matched different peaks of MgO, so after seeing the spectra we set the scale here on ZnO alone. On it the miss is 0.5 eV (15%) with a whole hole in either functional, which is no fresh test. Half a hole does as well on the oxides, but gives no separate first peak in the hydroxide. The heights weren't checked, and we found no measured spectrum of a film like these or of a defect.", "series": "O K edges: oxygen vacancies in amorphous In–Ga–Zn oxide (In:Ga:Zn = 2:1:2)", "cell": {"name": "cell 5, site 159", "atoms_with_no_defect": "In28 Ga14 Zn28 O91", "side_Å": 12.76, "film's_density_g/cm³": 6.03}, "charge": "+2", "metals_about_the_vacant_site_in_the_perfect_film": "InZn3", "atoms_within_4_Å_of_the_defect_or_described_below,_by_their_numbers_in_this_cell,_xyz_in_Å": "the vacant site: 0.00 0.00 0.00; Zn 43: 0.61 -0.67 1.70; O 142: 0.37 -1.88 0.26; O 92: 0.88 1.36 1.56; Zn 64: -2.39 0.09 0.27; Zn 55: -0.22 -0.28 -2.42; In 8: 1.12 2.34 -0.26; O 158: -2.03 -0.25 -1.65; O 143: 0.79 1.51 -2.14; O 157: -1.92 0.89 2.09; O 109: -2.28 -1.70 1.15; Zn 62: -1.29 -2.87 -0.05; O 129: 2.77 -1.17 -1.15; Ga 40: 1.95 -2.58 -0.28; O 131: 2.71 -0.46 1.90; O 115: -0.43 3.48 0.37; O 112: -0.14 -1.18 3.41; In 26: -0.51 2.68 2.42; O 94: 0.78 -1.78 -3.18; O 77: 3.20 1.91 -0.37; In 10: 3.98 -0.19 0.14", "O": "atom 92", "is": "the most changed O within 4 Å", "neighbours_(and_how_many_O_each_metal_has)": "Zn at 2.05 Å (4 O), In at 2.08 Å (4 O), In at 2.10 Å (6 O), In at 2.17 Å (5 O)", "from_the_defect_Å": 2.25, "in_the_perfect_film": "In at 2.07 Å (5 O), In at 2.08 Å (5 O), In at 2.09 Å (5 O)", "moved_from_there_Å": 1.02, "initial-state_shift_in_r²SCAN_eV": 0.61, "of_which_the_change_from_the_perfect_film_eV": 0.81, "absorption_in_the_perfect_film": {"cross-section_in_Mb_at_every_0.5_eV_from_528_eV": {"r²SCAN, whole hole": "0.00 0.00 0.00 0.00 0.01 0.04 0.13 0.35 0.71 0.97 0.99 0.81 0.65 0.58 0.56 0.53 0.51 0.49 0.49 0.52 0.60 0.67 0.72 0.73 0.64 0.52 0.47 0.48 0.49 0.49 0.44 0.38 0.35 0.35 0.38 0.47 0.54 0.53 0.47 0.41 0.37", "r²SCAN, half a hole": "0.00 0.00 0.00 0.01 0.03 0.08 0.20 0.43 0.72 0.94 1.02 0.96 0.80 0.71 0.70 0.65 0.59 0.57 0.55 0.59 0.67 0.74 0.83 0.83 0.72 0.64 0.63 0.62 0.63 0.61 0.54 0.45 0.40 0.39 0.47 0.55 0.58 0.56 0.53 0.49 0.44", "LAK, whole hole": "0.00 0.00 0.00 0.00 0.01 0.05 0.14 0.39 0.72 0.94 0.92 0.77 0.65 0.61 0.56 0.51 0.48 0.48 0.46 0.48 0.57 0.65 0.70 0.70 0.60 0.49 0.46 0.47 0.49 0.48 0.43 0.37 0.34 0.35 0.39 0.47 0.53 0.51 0.46 0.40 0.37"}, "peaks_in_eV_(and_Mb)": {"r²SCAN, whole hole": "532.8 (1.01), 539.3 (0.73), 546.2 (0.54)", "r²SCAN, half a hole": "533.0 (1.02), 539.3 (0.85), 546.0 (0.58)", "LAK, whole hole": "532.7 (0.96), 539.2 (0.71), 542.2 (0.49), 546.1 (0.53)"}, "edge_eV": {"r²SCAN, whole hole": 531.31, "r²SCAN, half a hole": 531.13, "LAK, whole hole": 531.26}, "mean_energy_eV": {"r²SCAN, whole hole": 538.74, "r²SCAN, half a hole": 538.8, "LAK, whole hole": 538.73}}, "absorption_with_the_defect": {"cross-section_in_Mb_at_every_0.5_eV_from_528_eV": {"r²SCAN, whole hole": "0.00 0.00 0.00 0.00 0.00 0.03 0.09 0.17 0.37 0.59 0.73 0.90 0.99 0.91 0.84 0.79 0.74 0.62 0.52 0.54 0.65 0.67 0.56 0.52 0.53 0.53 0.52 0.53 0.50 0.49 0.50 0.51 0.45 0.41 0.40 0.36 0.30 0.29 0.30 0.33 0.36", "r²SCAN, half a hole": "0.00 0.00 0.00 0.00 0.02 0.06 0.14 0.26 0.43 0.55 0.67 0.89 1.04 1.03 0.93 0.88 0.87 0.73 0.66 0.76 0.84 0.73 0.64 0.63 0.63 0.64 0.65 0.63 0.62 0.63 0.64 0.59 0.54 0.51 0.46 0.38 0.34 0.34 0.36 0.39 0.39", "LAK, whole hole": "0.00 0.00 0.00 0.00 0.01 0.05 0.10 0.19 0.40 0.58 0.72 0.88 0.95 0.91 0.85 0.78 0.69 0.55 0.48 0.52 0.63 0.63 0.53 0.50 0.51 0.51 0.50 0.49 0.47 0.47 0.49 0.50 0.44 0.41 0.40 0.36 0.31 0.30 0.31 0.33 0.35"}, "peaks_in_eV_(and_Mb)": {"r²SCAN, whole hole": "533.9 (0.99), 538.3 (0.68)", "r²SCAN, half a hole": "534.2 (1.06), 537.9 (0.84)", "LAK, whole hole": "533.9 (0.95), 538.2 (0.65), 543.3 (0.50)"}, "edge_eV": {"r²SCAN, whole hole": 531.73, "r²SCAN, half a hole": 531.46, "LAK, whole hole": 531.66}, "mean_energy_eV": {"r²SCAN, whole hole": 538.57, "r²SCAN, half a hole": 538.71, "LAK, whole hole": 538.56}}, "change_from_the_perfect_film_eV": {"edge": {"r²SCAN, whole hole": 0.42, "r²SCAN, half a hole": 0.33, "LAK, whole hole": 0.4}, "mean energy": {"r²SCAN, whole hole": -0.17, "r²SCAN, half a hole": -0.09, "LAK, whole hole": -0.17}}, "run_times": ["r²SCAN ground state, with core levels and field gradients, in VASP, 2 runs (160 to 161 atoms): 564 to 739 s each on 16 vCPUs (AMD EPYC).", "r²SCAN single point with a core hole, and its absorption at that density, in VASP, 2 runs (160 to 161 atoms): 1,642 to 2,939 s each on 16 vCPUs (AMD EPYC, Intel Xeon).", "r²SCAN single point with half a core hole, and its absorption at that density, in VASP, 2 runs (160 to 161 atoms): 2,014 to 2,290 s each on 16 vCPUs (AMD EPYC, Intel Xeon).", "LAK single point with a core hole, and its absorption at that density, in VASP, 2 runs (160 to 161 atoms): 1,932 to 2,910 s each on 16 vCPUs (AMD EPYC, Intel Xeon).", "LAK ground state, with core levels and field gradients, in VASP, 2 runs (160 to 161 atoms): 592 to 813 s each on 16 vCPUs (AMD EPYC, Intel Xeon)."]}